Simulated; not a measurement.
{"formula": "AgCu2SiF8", "space_group": "P-1", "property": "a calculation that gave no result", "of": {"calculation": "the phonons' Boltzmann equation", "settings": {"functional": "r2SCAN", "temperature": 300, "grain": 100}}, "method": {"name": "the phonons' Boltzmann equation, for the crystal as relaxed in r²SCAN", "program": "dft"}, "notes": ["The remaining notes are on the crystal's structure and ground state.", "r²SCAN can choose the wrong magnetic order, or give one to a crystal that really has none."], "caution": "Some of these results are doubtful; see the notes after them.", "structure": {"cell": {"a": 4.478, "b": 4.899, "c": 7.087, "alpha": 76.35, "beta": 81.3, "gamma": 78.99}, "sites": [["Ag", "1a", 0, 0, 0], ["Cu", "2i", 0.3841, 0.4982, 0.2165], ["Si", "1b", 0, 0, 0.5], ["F", "2i", 0.185, 0.8284, 0.6957], ["F", "2i", 0.272, 0.8336, 0.3512], ["F", "2i", 0.2031, 0.2689, 0.4623], ["F", "2i", 0.3623, 0.2987, 1.0042]], "relaxed_in": "r²SCAN", "starting_structure": "a calculated one from the Alexandria database"}, "ground_state": {"method": "r²SCAN", "program": "dft", "energy_above_hull_meV_per_atom": 78, "magnetic_order": "ferromagnetic", "kind_of_order_is_decided_in_this_method": false}, "notes_on_the_results": {"notes": ["Those differ slightly, which adds to the error of any difference between the runs, and can by itself fail a check.", "The conductivity isn't settled, since in 10 of the 71 pairs of displaced supercells the electrons settled with other magnetic moments than the crystal's at rest.", "The remaining notes are on the crystal's structure and ground state.", "The magnetic order is undecided, since the lowest states are too close to rank with confidence.", "Without a U, the gap in r²SCAN of a compound with moments on an open d shell can be several times too narrow."]}, "run_times": {"this_calculation": ["Drawing of randomly displaced supercells: 2 s on 4 vCPUs (AMD EPYC).", "r²SCAN single point, 139 runs (spin-polarised): from 31 s (36 atoms, 36 k-points) to 2.8 min (60 atoms, 4×4×4 k-mesh) on 16 vCPUs (AMD EPYC), summing to 2.4 h.", "r²SCAN single point, 7 runs (36 atoms, spin-polarised): from 2.5 min (40 k-points) to 20 min (54 k-points) on 16 vCPUs (AMD EPYC), summing to 41 min.", "Together these used 49 vCPU-hours."]}}